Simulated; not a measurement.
{"formula": "SrPt4Bi", "space_group": "F-43m", "property": "relaxed structure and formation energy", "method": {"name": "r²SCAN", "program": "dft", "known_error": "On alloys and other crystals with few anions or none in our tests, it missed measured formation enthalpies by 0.05 eV per atom and volumes by 1.5% on average. Its competing phases and elements may have used any of our builds. Put on one zero, their energies agreed within 0.13 meV per atom in nine of ten, but about one magnetic run in fifty ended in another state."}, "notes": ["A learned potential took the relaxation's first steps, and DFT finished it. No distortion of lower symmetry was looked for, except any that an order of spins or orbitals brings, so the crystal may be unstable against one.", "The values with spin–orbit coupling rest on a further run, with no atom moved. All the others leave it out. In our tests on four compounds of Pb, formation energies lay 0.12 eV per atom below measured enthalpies on average without the coupling, and 0.03 below with it.", "The hull is built from a list of measured and predicted phases of these elements, in the same method. Most of those were relaxed by a learned potential and then loosely by DFT, which in a few left the potential's cell as it was.", "In our tests the cohesive energies of 22 transition metals missed by 0.4 eV per atom on average, and a compound carries its elements' errors in proportion.", "Without spin–orbit coupling, which lowers free atoms of Tl, Pb, Bi and Po, the cohesive energy is too high.", "The states at the Fermi level are averaged over about 0.1 eV.", "The formation energy is relative to fcc Sr (ferromagnetic in r²SCAN, unlike the real metal; the moments lower that metal by about 8 meV per Sr atom), fcc Pt and rhombohedral Bi.", "Our list of phases has no other structure of this formula, so none was compared."], "caution": "Some of these results are doubtful; see the notes after them.", "values": {"formation_energy_eV_per_atom": -0.513, "energy_above_hull_meV_per_atom": 101, "cohesive_energy_eV_per_atom": 4.98, "band_gap_eV": 0.0, "states_at_fermi_level_per_eV_per_atom": 0.78, "unenhanced_sommerfeld_coefficient_mJ_per_K2_per_mol_of_atoms": 1.85, "density_g_per_cm3": 15.33, "volume_Å3_per_atom": 19.44, "magnetic_order": "none", "formation_energy_with_spin_orbit_eV_per_atom": -0.454, "band_gap_with_spin_orbit_eV": 0.0, "states_at_fermi_level_with_spin_orbit_per_eV_per_atom": 0.57, "dimensions_of_bonding": 3, "is_polar": false, "nearest_neighbours_Å": {"Pt–Pt": 2.74, "Pt–Bi": 3.21, "Sr–Pt": 3.22}, "neighbours": {"Sr": "12 Pt at 3.22 Å and 4 Bi at 3.36 Å", "Pt": "6 Pt (3 at 2.74 and 3 at 2.75 Å), 3 Bi at 3.21 Å and 3 Sr at 3.22 Å [icosahedron]", "Bi": "12 Pt at 3.21 Å and 4 Sr at 3.36 Å"}, "lowest_mixture_of_other_formulas": [{"formula": "SrPt3", "space_group": "R-3m", "share_of_atoms": 0.667, "formation_energy_eV_per_atom": -0.782, "structure_is_from": "OQMD"}, {"formula": "PtBi", "space_group": "P6_3/mmc", "share_of_atoms": 0.333, "formation_energy_eV_per_atom": -0.277, "structure_is_from": "the Materials Project"}], "energy_above_that_mixture_meV_per_atom": 101}, "structure": {"cell": {"a": 7.755}, "sites": [["Sr", "4a", 0, 0, 0], ["Pt", "16e", 0.6248, 0.6248, 0.6248], ["Bi", "4c", 0.25, 0.25, 0.25]], "relaxed_in": "r²SCAN", "before_relaxation": {"source": "a calculated one from the Alexandria database", "space_group": "F-43m", "cell": {"a": 7.819}, "sites": [["Sr", "4a", 0, 0, 0], ["Pt", "16e", 0.6249, 0.6249, 0.6249], ["Bi", "4c", 0.25, 0.25, 0.25]]}}, "notes_on_the_results": {"notes": ["No lower state came from starting with parallel or opposed spins.", "Spin–orbit coupling's change in the states at the Fermi level is so large that it may come from a sharp peak in the density of states, and is then unreliable."]}, "run_times": {"relaxation_and_ground_state": ["The learned potential PET-MAD, first guess at the structure, which DFT may not use (6 atoms): 10 s on 4 vCPUs (AMD EPYC).", "r²SCAN single point, 9 runs: from 9 s (6 atoms, 7×7×7 k-mesh, light settings) to 67 s (12 atoms, 216 k-points, spin-polarised, light settings) on 4 vCPUs (Intel Xeon), summing to 2.9 min.", "r²SCAN single point (12 atoms, 256 k-points, spin-polarised, light settings): 7 s on 16 vCPUs (AMD EPYC).", "r²SCAN relaxation (6 atoms, 7×7×7 k-mesh, 4 steps): 16 s on 4 vCPUs (Intel Xeon).", "r²SCAN single point with band energies (6 atoms, 7×7×7 k-mesh, bands at 72 k-points): 13 s on 4 vCPUs (Intel Xeon).", "r²SCAN single point with density of states (6 atoms, 6×6×6 k-mesh, 12×12×12 k-mesh for the density of states): 13 s on 4 vCPUs (Intel Xeon).", "r²SCAN+SOC single point with density of states (6 atoms, 6×6×6 k-mesh, 12×12×12 k-mesh for the density of states): 21 s on 16 vCPUs (Intel Xeon).", "Together these used 22 vCPU-minutes."]}}